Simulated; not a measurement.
{"material": "amorphous Ge₃₅Sn₁₂S₅₃", "nominal_atomic_percent": {"Ge": 35.0, "S": 53.0, "Sn": 12.0}, "how_its_cells_were_made": "A learned potential (a NEP) cooled 6 melts of about 100 atoms (starting temperature 1200 K) at 0.7 K/ps, under 0.3 GPa, and another, PET-MAD, annealed them. VASP, in r²SCAN+rVV10 without spin, then relaxed each glass's atoms and volume at 0 K. The melts were cooled under a load, which was chosen to bring six trial glasses near their measured densities. So fast a quench leaves more disorder than a real glass has, and the composition may really crystallise or unmix.", "cells": 6, "density": {"method": "The volume that VASP's r²SCAN+rVV10 gave after the learned potential's quench.", "known_error": "It was about 4% under the measured density in 32 chalcogenide glasses and films.", "g_per_cm3": 3.81}, "thermal_conductivity": {"method": "Calculated by the harmonic theory of Allen and Feldman, in r²SCAN+rVV10 without spin, by our plane-wave PAW DFT code. That relaxed each cell's atoms again at its volume, to 0.003 eV/Å, and found its force constants by perturbation theory, at 300 eV and Γ. They were interpolated to 4×4×4 wavevectors, with the long-ranged forces of the Born charges. Those forces are left out in cell 5, and the levels there are smeared by 0.05 eV. A mode's diffusivity sums its couplings to the others by the heat flux, and we gave that sum's delta function a Gaussian's standard deviation of 0.53 to 0.54 meV, which is four spacings of the lower half of the modes. The modes have Bose–Einstein statistics, and the structure is frozen at every temperature. Anharmonicity, the long free paths of sound waves, any electrons' heat and a film's interfaces are left out.", "known_error": "It usually reads low, and it failed its check on changes. For about 35 chalcogenide glasses and films at room temperature, it gave a median of about 0.75 of the measured value, and 0.6 to 1.15 for eight in ten. Most bulk selenides read about 0.7, as did Ge₂Sb₂Te₅, the best-measured film, while one laboratory's films and two Te-rich glasses mostly read high. It followed the changes among bulk Ge–Ga–Se glasses, but among like tellurides it did worse than assuming none. Other temperatures are unchecked, and many such glasses soften or crystallise below 600 K.", "numerical_tests": "In tests on about ten chalcogenide cells, another k-point moved the value at 300 K by up to 4%, and the recommended 500 eV by about 1% at most. Leaving out the Born charges' forces lowered it by 2 to 6%. VASP's force constants, with our own sum, gave 7% more in one cell. Twice the atoms moved GeSe₂'s by −1 ± 3%.", "at_300_k_w_per_m_k": 0.229, "its_standard_error_over_the_cells": 0.003, "by_cell_at_300_k_w_per_m_k": {"1": 0.216, "2": 0.222, "3": 0.237, "4": 0.23, "5": 0.233, "6": 0.234}, "thermal_diffusivity_at_300_k_mm2_per_s": 0.149, "by_temperature_w_per_m_k": {"100 K": 0.186, "150 K": 0.208, "200 K": 0.219, "250 K": 0.225, "300 K": 0.229, "400 K": 0.233, "500 K": 0.234, "600 K": 0.235}, "notes_on_the_results": {"cautions": ["Cell 5: Its response to a field was very uneven, or off by over 10% by the program's estimate, so it was run again without the field."]}}, "minimum_thermal_conductivity": {"method": "Cahill and Pohl's formula, for comparison, with the speeds of sound from Voigt's averages of VASP's r²SCAN+rVV10 elastic constants. For those a learned potential proposed how the ions follow a strain.", "known_error": "It reads high. For about 35 chalcogenides, the value at 300 K was a median 1.3 times the measured one, and 1.1 to 2.1 for eight in ten. Such cells' Young's moduli average about 14% under the measured ones, so the speeds are probably a little low.", "longitudinal_and_transverse_speeds_km_per_s": [3.17, 1.76], "at_300_k_w_per_m_k": 0.43, "at_high_temperature_w_per_m_k": 0.44}, "thermodynamics": {"method": "Our harmonic sums over the same r²SCAN+rVV10 modes of our DFT code, at constant volume.", "known_error": "They weren't checked against measurements. They leave out anharmonicity, expansion, the glass transition and the configurational entropy.", "heat_capacity_j_per_g_k": {"100 K": 0.259, "150 K": 0.329, "200 K": 0.368, "250 K": 0.39, "300 K": 0.404, "400 K": 0.419, "500 K": 0.426, "600 K": 0.43}, "vibrational_entropy_at_300_k_j_per_k_and_mole_of_atoms": 34.6, "zero_point_energy_mev_per_atom": 34.8}, "vibrations": {"method": "Our sums over the same harmonic r²SCAN+rVV10 modes and Allen–Feldman diffusivities of our DFT code, with the cells pooled. A participation ratio is 1 where all atoms share a mode's energy equally.", "known_error": "They weren't checked against measurements. In four cells of various glasses, VASP's wavenumbers agreed within about 5 cm⁻¹ (root mean square). So small a cell describes the lowest band poorly, and overstates a localised mode's participation ratio.", "columns": ["per cent of the modes", "their mean diffusivity in mm²/s", "per cent of the conductivity at 300 K", "their mean participation ratio at Γ", "per cent of the infrared intensity at Γ, by the Born charges of cells 1, 2, 3, 4 and 6"], "by_wavenumber_per_cm": {"0 to 50": [9.3, 0.41, 27.9, 0.3, 1.3], "50 to 100": [20.3, 0.227, 33.5, 0.39, 4.9], "100 to 150": [17.1, 0.135, 16.5, 0.38, 8.6], "150 to 200": [11.3, 0.083, 6.5, 0.26, 10.5], "200 to 250": [10.4, 0.07, 4.9, 0.17, 18.5], "250 to 300": [9.7, 0.079, 4.9, 0.16, 19.4], "300 to 350": [9.9, 0.055, 3.3, 0.13, 17.9], "350 to 400": [9.2, 0.043, 2.2, 0.12, 15.2], "400 to 450": [2.7, 0.02, 0.3, 0.07, 3.8]}}, "dielectric_response": {"method": "Perturbation theory in r²SCAN+rVV10 by our DFT code, on one shifted k-point, with the ions' part from the harmonic modes at Γ. One soft mode can dominate that part in a cell, so these are medians over cells 1, 2, 3, 4 and 6.", "known_error": "These weren't checked against measurements, and defect levels in a quenched cell's gap can inflate them. In 99 chalcogenide cells the electronic constant was a median 6% above that of a method in VASP, and the static one 9%. In cells 2 and 6, the program warned that the k-points may be too few for this response.", "electronic_dielectric_constant": 9.11, "static_dielectric_constant": 18.6, "mean_born_charges_e": {"Ge": 2.23, "S": -2.14, "Sn": 3.04}}, "run_times": ["r²SCAN+rVV10 relaxation, perturbation theory with a field and Allen–Feldman sums in our DFT code, 6 runs (100 atoms): 527 to 641 s each on 16 vCPUs (AMD EPYC, Intel Xeon).", "r²SCAN+rVV10 relaxation, perturbation theory and Allen–Feldman sums in our DFT code (100 atoms): 542 s on 16 vCPUs (AMD EPYC)."]}